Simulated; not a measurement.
{"material": "amorphous Sb₃₆Ge₂₂S₄₂", "nominal_atomic_percent": {"Ge": 22.0, "S": 42.0, "Sb": 36.0}, "how_its_cells_were_made": "A learned potential (a NEP) cooled 6 melts of about 100 atoms (starting temperature 1200 K) at 0.7 K/ps, under 0.3 GPa, and another, PET-MAD, annealed them. VASP, in r²SCAN+rVV10 without spin, then relaxed each glass's atoms and volume at 0 K. The melts were cooled under a load, which was chosen to bring six trial glasses near their measured densities. So fast a quench leaves more disorder than a real glass has, and the composition may really crystallise or unmix.", "cells": 6, "density": {"method": "The volume that VASP's r²SCAN+rVV10 gave after the learned potential's quench.", "known_error": "It was about 4% under the measured density in 32 chalcogenide glasses and films.", "g_per_cm3": 4.41}, "thermal_conductivity": {"method": "Calculated by the harmonic theory of Allen and Feldman, in r²SCAN+rVV10 without spin, by our plane-wave PAW DFT code. That relaxed each cell's atoms again at its volume, to 0.003 eV/Å, and found its force constants by perturbation theory, at 300 eV and Γ. They were interpolated to 4×4×4 wavevectors, with the long-ranged forces of the Born charges. Those forces are left out in cells 2, 3, 4, 5 and 6, where the filled and empty levels at that k-point, which may be a defect's, lie within 0.5 eV, and the levels there are smeared by 0.05 eV. A mode's diffusivity sums its couplings to the others by the heat flux, and we gave that sum's delta function a Gaussian's standard deviation of 0.46 to 0.48 meV, which is four spacings of the lower half of the modes. The modes have Bose–Einstein statistics, and the structure is frozen at every temperature. Anharmonicity, the long free paths of sound waves, any electrons' heat and a film's interfaces are left out.", "known_error": "It usually reads low, and it failed its check on changes. For about 35 chalcogenide glasses and films at room temperature, it gave a median of about 0.75 of the measured value, and 0.6 to 1.15 for eight in ten. Most bulk selenides read about 0.7, as did Ge₂Sb₂Te₅, the best-measured film, while one laboratory's films and two Te-rich glasses mostly read high. It followed the changes among bulk Ge–Ga–Se glasses, but among like tellurides it did worse than assuming none. Other temperatures are unchecked, and many such glasses soften or crystallise below 600 K.", "numerical_tests": "In tests on about ten chalcogenide cells, another k-point moved the value at 300 K by up to 4%, and the recommended 500 eV by about 1% at most. Leaving out the Born charges' forces lowered it by 2 to 6%. VASP's force constants, with our own sum, gave 7% more in one cell. Twice the atoms moved GeSe₂'s by −1 ± 3%.", "cautions": ["Some of these results are doubtful; see the notes after them."], "at_300_k_w_per_m_k": 0.175, "its_standard_error_over_the_cells": 0.004, "by_cell_at_300_k_w_per_m_k": {"1": 0.181, "2": 0.169, "3": 0.178, "4": 0.17, "5": 0.189, "6": 0.16}, "thermal_diffusivity_at_300_k_mm2_per_s": 0.125, "by_temperature_w_per_m_k": {"100 K": 0.153, "150 K": 0.165, "200 K": 0.17, "250 K": 0.173, "300 K": 0.175, "400 K": 0.176, "500 K": 0.177, "600 K": 0.177}, "notes_on_the_results": {"cautions": ["In cell 5, some interpolated modes away from Γ are imaginary, and are left out."]}}, "minimum_thermal_conductivity": {"method": "Cahill and Pohl's formula, for comparison, with the speeds of sound from Voigt's averages of VASP's r²SCAN+rVV10 elastic constants. For those a learned potential proposed how the ions follow a strain.", "known_error": "It reads high. For about 35 chalcogenides, the value at 300 K was a median 1.3 times the measured one, and 1.1 to 2.1 for eight in ten. Such cells' Young's moduli average about 14% under the measured ones, so the speeds are probably a little low.", "longitudinal_and_transverse_speeds_km_per_s": [2.83, 1.57], "at_300_k_w_per_m_k": 0.36, "at_high_temperature_w_per_m_k": 0.36}, "thermodynamics": {"method": "Our harmonic sums over the same r²SCAN+rVV10 modes of our DFT code, at constant volume.", "known_error": "They weren't checked against measurements. They leave out anharmonicity, expansion, the glass transition and the configurational entropy.", "heat_capacity_j_per_g_k": {"100 K": 0.217, "150 K": 0.266, "200 K": 0.292, "250 K": 0.307, "300 K": 0.316, "400 K": 0.326, "500 K": 0.331, "600 K": 0.334}, "vibrational_entropy_at_300_k_j_per_k_and_mole_of_atoms": 37.4, "zero_point_energy_mev_per_atom": 31.4}, "vibrations": {"method": "Our sums over the same harmonic r²SCAN+rVV10 modes and Allen–Feldman diffusivities of our DFT code, with the cells pooled. A participation ratio is 1 where all atoms share a mode's energy equally.", "known_error": "They weren't checked against measurements. In four cells of various glasses, VASP's wavenumbers agreed within about 5 cm⁻¹ (root mean square). So small a cell describes the lowest band poorly, and overstates a localised mode's participation ratio.", "columns": ["per cent of the modes", "their mean diffusivity in mm²/s", "per cent of the conductivity at 300 K", "their mean participation ratio at Γ", "per cent of the infrared intensity at Γ, by the Born charges of cell 1"], "by_wavenumber_per_cm": {"0 to 50": [12.0, 0.358, 36.9, 0.37, 1.1], "50 to 100": [22.0, 0.198, 37.1, 0.41, 5.2], "100 to 150": [19.1, 0.095, 15.1, 0.33, 8.4], "150 to 200": [14.5, 0.043, 5.0, 0.19, 8.2], "200 to 250": [6.0, 0.016, 0.7, 0.06, 4.6], "250 to 300": [8.1, 0.037, 2.2, 0.09, 29.7], "300 to 350": [9.6, 0.029, 2.0, 0.1, 21.6], "350 to 400": [7.2, 0.018, 0.9, 0.08, 17.9], "400 to 450": [1.5, 0.004, 0.0, 0.04, 3.3]}}, "run_times": ["r²SCAN+rVV10 relaxation, perturbation theory with a field and Allen–Feldman sums in our DFT code (100 atoms): 822 s on 16 vCPUs (AMD EPYC).", "r²SCAN+rVV10 relaxation, perturbation theory and Allen–Feldman sums in our DFT code, 5 runs (100 atoms): 629 to 962 s each on 16 vCPUs (AMD EPYC)."]}